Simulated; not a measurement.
{"formula": "BiNiSc2O6", "space_group": "R3", "property": "band gap", "method": {"name": "HSE06, without phonons or spin–orbit coupling, but for the values that name the coupling", "program": "dft", "known_error": "In our tests on 44 magnetic insulators of 3d metals, HSE06 missed the measured gap, mostly an edge of absorption, by 0.7 eV on average, and was usually too wide."}, "notes": ["Whether the gap is direct is judged in the zone of the magnetic cell, which is twice as large as the crystal's primitive cell and folds its bands.", "HSE06 can hold up moments and open a false gap in a compound that is really a metal, as many with one d electron or a mixed valence are.", "That is with the moments along c, and is only an estimate, since a magnet's band edges may be other states in the two methods.", "The remaining notes are on the crystal's structure and ground state.", "r²SCAN+U can choose the wrong magnetic order, or give one to a crystal that really has none."], "structure": {"cell": {"a": 5.413, "c": 14.401}, "sites": [["Bi", "3a", 0, 0, 0], ["Ni", "3a", 0, 0, 0.4884], ["Sc", "3a", 0, 0, 0.2792], ["Sc", "3a", 0, 0, 0.7883], ["O", "9b", 0.0058, 0.6986, 0.886], ["O", "9b", 0.0279, 0.3, 0.389]], "relaxed_in": "r²SCAN+U (U = 2.4 eV on Ni)", "starting_structure": "a calculated one from the Alexandria database"}, "values": {"band_gap_eV": 1.07, "gap_type": "indirect", "least_direct_gap_eV": 1.21, "band_gap_with_spin_orbit_eV": 1.07, "sizes_of_the_largest_moments_within_atomic_spheres_μB": {"Ni": 1.71, "O": 0.14, "Bi": 0.11}}, "ground_state": {"method": "r²SCAN+U", "program": "dft", "energy_above_hull_meV_per_atom": 114, "band_gap_eV": 0.42, "band_gap_with_spin_orbit_eV": 0.41, "magnetic_order": "antiferromagnetic"}, "notes_on_the_results": {"notes": ["Spin–orbit coupling doesn't change the gap in r²SCAN+U on this structure, and so is taken not to change HSE06's.", "The coupling changes the ground state's gap by at most a third, and on average narrows its direct gaps by under a third of the least one, so the bands are taken not to be inverted by it."]}, "run_times": {"this_property": ["HSE06 single point with band energies (20 atoms, 32 k-points, bands at 2 k-points, spin-polarised): 77 s on 16 vCPUs (AMD EPYC)."]}}